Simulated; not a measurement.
{"formula": "Cd2Sn2As3P", "space_group": "C2", "property": "dielectric response", "method": {"name": "r²SCAN perturbation theory for the field, and r²SCAN+rVV10 finite displacements for the vibrations, at 0 K", "program": "dft", "known_error": "In our tests against measurements, in r²SCAN, electronic permittivities were typically 5% off (81 crystals)."}, "notes": ["The remaining notes are on the crystal's structure and ground state.", "The ground state's two gaps alone don't show whether spin–orbit coupling has inverted the bands."], "caution": "Some of these results are doubtful; see the notes after them.", "structure": {"cell": {"a": 13.291, "b": 6.078, "c": 6.043, "beta": 116.79}, "sites": [["Cd", "4c", 0.1204, 0, 0.8606], ["Sn", "4c", 0.1243, 0.4886, 0.3774], ["As", "2a", 0, 0.7381, 0], ["As", "4c", 0.2502, 0.7404, 0.7494], ["P", "2b", 0, 0.2542, 0.5]], "relaxed_in": "r²SCAN+rVV10", "starting_structure": "a calculated one from the Open Quantum Materials Database"}, "values": {"static_permittivity": null, "electronic_permittivity": null, "ionic_permittivity": null, "refractive_index": null, "principal_refractive_indices": null, "birefringence": null, "reflectance_below_the_gap": null, "electronic_polarisability_Å3_per_formula_unit": null, "static_permittivity_tensor": null, "electronic_permittivity_tensor": null, "born_charges_e": null, "infrared_active_frequencies_cm-1": null, "permittivity_that_each_adds": null, "other_optical_frequencies_cm-1": null, "highest_polar_longitudinal_frequency_cm-1": null}, "ground_state": {"method": "r²SCAN+rVV10", "program": "dft", "energy_above_hull_meV_per_atom": 2, "magnetic_order": "none"}, "notes_on_the_results": {"notes": ["The numbers that follow are only as calculated, and are too unsure to count as results. In r²SCAN+rVV10 the least direct gap is only 0.17 eV, which is too small for us to rely on the response to a field. The response to a field didn't converge with the k-points. The DFT code puts the error of ε∞ at 2.6.", "Electronic permittivity ε∞, with the ions held: 13.24 along b, and from 13.23 to 14.17 in the plane of a and c, with a mean of 13.54. Well below the gap and above the vibrations, the mean gives a refractive index of 3.680, and the birefringence is 0.127. The least direct gap is only 0.17 eV in r²SCAN, whose gaps are usually too narrow, so the electronic permittivity and the figures that follow from it may be too large. In our tests r²SCAN's ε∞ was 7% above measurement in GaAs, but 29% in Cu₂O, whose band edge has d states.", "Born charges in e, as means over directions: Cd +2.19, Sn +2.52, As1 −2.22, As2 −2.25, P −2.70.", "Static permittivity, with the ions free and the cell held: 16.0 along b, and from 16.0 to 16.8 in the plane of a and c, with a mean of 16.2. Of the 2.68 that the ions add to the mean permittivity, 0.43 comes from the vibration at 194 cm⁻¹ (kinetic energy 72% As and 25% Cd), 0.30 from that at 229 cm⁻¹ (66% As and 33% Sn) and 0.29 from that at 221 cm⁻¹ (58% As and 38% Sn). The lowest vibration that adds 0.1 or more is at 137 cm⁻¹ (58% Cd and 35% Sn), and adds 0.14. The polar vibrations' mean frequency, weighted by what each adds and taken over inverse squares, is 212 cm⁻¹. That leaves out those under 137 cm⁻¹, which together add only 0.08.", "Optical vibrations at Γ, without the longitudinal shift, run from 45 to 325 cm⁻¹, and number 21. The lowest optical vibration's kinetic energy is 60% Cd, 24% As and 14% Sn, and the highest one's 87% P and 13% Sn. With the field that a long polar wave brings, the highest frequency in any direction is 335 cm⁻¹.", "Spin–orbit coupling may invert the bands, and these values, which leave it out, could then be far off.", "The remaining notes are on the crystal's structure and ground state.", "In r²SCAN+rVV10, a gap as narrow as this crystal's is often half the real one, or less."]}, "run_times": {"this_property": ["r²SCAN+rVV10 finite-difference Γ-point phonons with their ground state (8 atoms, 200 k-points): 10 min on 16 vCPUs (AMD EPYC).", "r²SCAN DFPT permittivity and Born charges with their ground state, 2 runs (8 atoms): 68 min (200 k-points) and 2.4 h (720 k-points) on 32 vCPUs (AMD EPYC).", "Together these used 115 vCPU-hours."]}}